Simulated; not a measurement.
{"formula": "CuNiPdSe4", "space_group": "Imma", "property": "magnetic ground state among collinear orders", "method": {"name": "r²SCAN", "program": "dft", "known_error": "On metals of V to Ni other than oxides and halides in our tests, it told rightly whether a magnet has a net moment or is an antiferromagnet in 82 of 96, made strong magnets' net moments 14% too large on average, and gave moments to 13 of 22 that have no magnetic order. Its competing phases and elements may have used any of our builds. Put on one zero, their energies agreed within 0.13 meV per atom in nine of ten, but about one magnetic run in fifty ended in another state."}, "notes": ["The moments are spins alone, and a site's is that within a sphere whose radius is about 0.4 of its atom's shortest bond.", "The polarisation is averaged over about 0.1 eV.", "Moments that are too large can reverse the polarisation's sign, as they do in iron.", "In our tests r²SCAN made most magnetic metals' net moments too large, a few by over half. A weak moment can be several times too large, and even a large one may not be real.", "Without a U, r²SCAN can turn an insulating sulfide or selenide with moments into a metal, as r²SCAN did GaV₄S₈ in our tests, though most such metals had no gap in HSE06 either."], "caution": "Some of these results are doubtful; see the notes after them.", "values": {"magnetic_order": "ferromagnetic", "kind_of_order_is_decided_in_this_method": true, "net_moment_μB_per_formula_unit": 0.95, "magnetisation_T": 0.082, "site_moments_μB": {"Ni": 0.84, "Pd": 0.04}, "spin_polarisation_at_fermi_level_percent": 47, "list_of_orders": [{"order": "parallel spins", "energy_meV_per_magnetic_atom": 0}, {"order": "spins opposed in none of the Ni–Ni pairs at 3.58 Å and 1/4 at 6.33 Å", "energy_meV_per_magnetic_atom": 14.1}, {"order": "spins opposed in all of the Ni–Ni pairs at 3.58 Å and all at 6.33 Å", "energy_meV_per_magnetic_atom": 17.7}, {"order": "spins opposed in none of the Ni–Ni pairs at 3.58 Å and half at 6.33 Å", "energy_meV_per_magnetic_atom": 36}]}, "structure": {"cell": {"a": 7.167, "b": 7.337, "c": 10.328}, "sites": [["Cu", "4e", 0, 0.25, 0.6326], ["Ni", "4c", 0.25, 0.25, 0.25], ["Pd", "4a", 0, 0, 0], ["Se", "8h", 0, 0.0243, 0.2434], ["Se", "8i", 0.239, 0.25, 0.013]], "relaxed_in": "r²SCAN", "starting_structure": "a calculated one from the Alexandria database"}, "ground_state": {"method": "r²SCAN", "program": "dft", "energy_above_hull_meV_per_atom": 0}, "notes_on_the_results": {"notes": ["By their coarse meshes of k-points, the list's energies can be several meV off.", "This is the lowest state found from ten collinear starts. The list's distances and energies, per Ni, are from rougher runs with fewer k-points, on the structure relaxed from parallel spins. With the two compared states relaxed and with the full k-points, the best other state of short period (spins opposed in all of the pairs at 3.58 Å and all at 6.33 Å) lies 13.8 meV per Ni higher. An order that turns over less often, as with two layers up and two down, or unevenly, as with one spin in four, lies closer to parallel spins, at +12.4 meV per Ni with the full k-points, but isn't counted as the best other state. The list leaves out further states, from +36 up."]}}